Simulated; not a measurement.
{"formula": "NaCaAcBr6", "space_group": "P-31c", "property": "relaxed structure and formation energy", "method": {"name": "r²SCAN+rVV10", "program": "dft", "known_error": "On compounds with a large volume per atom in our tests, it missed measured formation enthalpies by 0.06 eV per atom and volumes by 1.7% on average."}, "notes": ["A learned potential took the relaxation's first steps, and DFT finished it. No distortion of lower symmetry was looked for, except any that an order of spins or orbitals brings, so the crystal may be unstable against one.", "The values with spin–orbit coupling rest on a further run, with no atom moved. All the others leave it out.", "The hull is built from a list of measured and predicted phases of these elements, in the same method. Most of those were relaxed by a learned potential and then loosely by DFT, which in a few left the potential's cell as it was.", "The formation energy is relative to bcc Na, fcc Ca, fcc Ac and solid Br₂.", "Our list of phases has no other structure of this formula, so none was compared.", "Actinium has no stable isotope, so this crystal is radioactive.", "The gap of a halide in r²SCAN+rVV10 is typically 25 to 35% too narrow, by our tests."], "structure": {"cell": {"a": 7.502, "c": 12.749}, "sites": [["Na", "2b", 0, 0, 0], ["Ca", "2c", "1/3", "2/3", 0.25], ["Ac", "2d", "2/3", "1/3", 0.25], ["Br", "12i", 0.0161, 0.3485, 0.1226]], "relaxed_in": "r²SCAN+rVV10", "before_relaxation": {"source": "a calculated one from the Alexandria database", "space_group": "P-31c", "cell": {"a": 7.635, "c": 13.251}, "sites": [["Na", "2b", 0, 0, 0], ["Ca", "2c", "1/3", "2/3", 0.25], ["Ac", "2d", "2/3", "1/3", 0.25], ["Br", "12i", 0.013, 0.3516, 0.1268]]}}, "values": {"formation_energy_eV_per_atom": -2.151, "energy_above_hull_meV_per_atom": 79, "cohesive_energy_eV_per_atom": 3.94, "band_gap_eV": 4.79, "gap_is_direct": false, "least_direct_gap_eV": 4.91, "density_g_per_cm3": 4.11, "volume_Å3_per_atom": 34.52, "magnetic_order": "none", "formation_energy_with_spin_orbit_eV_per_atom": -2.147, "band_gap_with_spin_orbit_eV": 4.72, "least_direct_gap_with_spin_orbit_eV": 4.87, "dimensions_of_bonding": 3, "is_polar": false, "nearest_neighbours_Å": {"Ca–Br": 2.88, "Na–Br": 3.0, "Ac–Br": 3.04}, "neighbours": {"Na": "6 Br at 3.00 Å [NaBr₆ octahedron, angles 85 to 95°]", "Ca": "6 Br at 2.88 Å [CaBr₆ octahedron]", "Ac": "6 Br at 3.04 Å [AcBr₆ octahedron, angles 83 to 94°]", "Br": "1 Ca at 2.88 Å, 1 Na at 3.00 Å and 1 Ac at 3.04 Å"}, "lowest_mixture_of_other_formulas": [{"formula": "AcBr3", "space_group": "P6_3/m", "share_of_atoms": 0.444, "formation_energy_eV_per_atom": -2.394, "structure_is_from": "the Materials Project"}, {"formula": "CaBr2", "space_group": "R-3m", "share_of_atoms": 0.333, "formation_energy_eV_per_atom": -2.298, "structure_is_from": "Alexandria"}, {"formula": "NaBr", "space_group": "Fm-3m", "share_of_atoms": 0.222, "formation_energy_eV_per_atom": -1.8, "structure_is_from": "the Materials Project"}], "energy_above_that_mixture_meV_per_atom": 79}, "notes_on_the_results": {"notes": ["Through its 6 Br, Na shares corners with 6 Ca and 6 Ac. Through its 6 Br, Ca shares edges with 3 Ac, and corners with 6 Na. Through its 6 Br, Ac shares edges with 3 Ca, and corners with 6 Na.", "The CaBr₂ in the mixture lies 7 meV per atom below a measured form, which is in space group Pnnm (COD 4031227).", "No moments survive from a start with parallel spins.", "The band gap is indirect, from Γ to M. The least direct gap lies at M."]}, "run_times": {"relaxation_and_ground_state": ["The learned potential PET-MAD, first guess at the structure, which DFT may not use (18 atoms): 18 s on 4 vCPUs (AMD EPYC).", "r²SCAN+rVV10 single point, 2 runs (18 atoms): 51 s (12 k-points) and 99 s (18 k-points, spin-polarised) on 4 vCPUs (Intel Xeon).", "r²SCAN+rVV10 single point (18 atoms, 75 k-points): 25 s on 16 vCPUs (Intel Xeon).", "r²SCAN+rVV10 relaxation (18 atoms, 18 k-points, 9 steps): 1.8 min on 16 vCPUs (Intel Xeon).", "r²SCAN+rVV10 single point with band energies (18 atoms, 18 k-points, bands at 25 k-points): 21 s on 16 vCPUs (Intel Xeon).", "r²SCAN+rVV10 single point with band energies (18 atoms, 18 k-points, bands at 9 k-points): 67 s on 4 vCPUs (Intel Xeon).", "r²SCAN+rVV10+SOC single point with band energies (18 atoms, 12 k-points, bands at 9 k-points): 2.0 min on 16 vCPUs (Intel Xeon).", "Together these used 90 vCPU-minutes."]}}